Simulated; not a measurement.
{"series": "Ions by the loss of SiMe3 from M(SiMe3)Cl3, in the gas", "what_changes": "the central atom, M", "about": "These values are gathered from the members' own records, and the series may have further members that aren't given here. A pair of members is compared in the methods that have both. The methods disagree on it if two put it in opposite orders, each by more than any stated margin, and it's otherwise too close to tell if one is within that margin. Signs are counted likewise. A percentage is null where the mean size is within the margin. Agreement between methods doesn't show that they're right.", "quantities": [{"quantity": "the threshold at 0 K of dissociative attachment, with the electron on what is lost, in eV", "methods_and_checks": ["A threshold is the least energy that an electron has to bring for the parts at rest, with no barrier or resonance calculated, and a negative one means that the step gives out energy. Single points in PySCF, in a triple-zeta basis with diffuse functions (quadruple zeta for CCSD(T)), on ωB97X-D3(BJ) structures, with a shared spin–orbit shift and, unless the value is vertical, zero-point energy. A member may never have been made. Each ion has the lowest form that any start reached. Other isomers weren't searched for, and may lie lower. Thresholds of attachment aren't checked against measurements."], "members": [{"member": "e⁻ + Ti(SiMe3)Cl3 → TiCl3 + SiMe3⁻", "ωB97M-V": 0.97, "PBE0-D3(BJ)": 1.11, "r²SCAN-D4": 1.2, "B2GP-PLYP-D3(BJ)": 1.32}, {"member": "e⁻ + Zr(SiMe3)Cl3 → ZrCl3 + SiMe3⁻", "ωB97M-V": 1.51, "PBE0-D3(BJ)": 1.66, "r²SCAN-D4": 1.58, "B2GP-PLYP-D3(BJ)": 1.76}, {"member": "e⁻ + Hf(SiMe3)Cl3 → HfCl3 + SiMe3⁻", "ωB97M-V": 1.83, "PBE0-D3(BJ)": 1.94, "r²SCAN-D4": 1.84, "B2GP-PLYP-D3(BJ)": 2.03}, {"member": "e⁻ + V(SiMe3)Cl3 → VCl3 + SiMe3⁻", "note": "In the reference determinant of B2GP-PLYP-D3(BJ), V(SiMe3)Cl3 is a mixture of spins (⟨S²⟩ is 1.12, against 0.75 for a pure doublet), which makes B2GP-PLYP-D3(BJ) less sure.", "ωB97M-V": 0.81, "PBE0-D3(BJ)": 0.92, "r²SCAN-D4": 1.06, "B2GP-PLYP-D3(BJ)": 0.85}, {"member": "e⁻ + Si(SiMe3)Cl3 → SiCl3 + SiMe3⁻", "ωB97M-V": 2.74, "PBE0-D3(BJ)": 2.76, "r²SCAN-D4": 2.61, "B2GP-PLYP-D3(BJ)": 2.8, "CCSD(T)": 2.7}, {"member": "e⁻ + Ge(SiMe3)Cl3 → GeCl3 + SiMe3⁻", "ωB97M-V": 2.53, "PBE0-D3(BJ)": 2.61, "r²SCAN-D4": 2.5, "B2GP-PLYP-D3(BJ)": 2.7}, {"member": "e⁻ + Sn(SiMe3)Cl3 → SnCl3 + SiMe3⁻", "ωB97M-V": 2.26, "PBE0-D3(BJ)": 2.33, "r²SCAN-D4": 2.2, "B2GP-PLYP-D3(BJ)": 2.42}], "agreement": {"margin": 0.05, "all methods": {"on_each_member's_sign": {"agree": 7, "disagree": 0}, "on_each_pair's_order": {"agree": 21, "disagree": 0}}, "PBE0-D3(BJ) against ωB97M-V": {"on_each_member's_sign": {"agree": 7, "disagree": 0}, "on_each_pair's_order": {"agree": 21, "disagree": 0}, "mean_difference": 0.0971, "mean_absolute_difference_as_percent_of_the_mean_size": 5.4, "mean_absolute_difference_in_changes_between_members_as_percent_of_their_mean_size": 5.8}, "r²SCAN-D4 against ωB97M-V": {"on_each_member's_sign": {"agree": 7, "disagree": 0}, "on_each_pair's_order": {"agree": 21, "disagree": 0}, "mean_difference": 0.0486, "mean_absolute_difference_as_percent_of_the_mean_size": 6.2, "mean_absolute_difference_in_changes_between_members_as_percent_of_their_mean_size": 18.8}, "B2GP-PLYP-D3(BJ) against ωB97M-V": {"on_each_member's_sign": {"agree": 7, "disagree": 0}, "on_each_pair's_order": {"agree": 21, "disagree": 0}, "mean_difference": 0.176, "mean_absolute_difference_as_percent_of_the_mean_size": 9.7, "mean_absolute_difference_in_changes_between_members_as_percent_of_their_mean_size": 14.0}}}, {"quantity": "the threshold at 0 K of dissociative ionisation, in eV", "methods_and_checks": ["A threshold is the least energy that an electron has to bring for the parts at rest, with no barrier or resonance calculated, and a negative one means that the step gives out energy. Single points in PySCF, in a triple-zeta basis with diffuse functions (quadruple zeta for CCSD(T)), on ωB97X-D3(BJ) structures, with a shared spin–orbit shift and, unless the value is vertical, zero-point energy. A member may never have been made. Each ion has the lowest form that any start reached. Other isomers weren't searched for, and may lie lower. The check that follows covers only the members that are marked as within it. On 16 measured thresholds of dissociative ionisation (of halomethanes, three hydrides and three carbonyls), ωB97M-V is off by a mean of 0.25 eV (2.1%), which passes the limit of 3% that was set beforehand, as do its trends."], "members": [{"member": "e⁻ + Ti(SiMe3)Cl3 → TiCl3⁺ + SiMe3 + 2 e⁻", "ωB97M-V": 11.07, "PBE0-D3(BJ)": 10.81, "r²SCAN-D4": 10.56, "B2GP-PLYP-D3(BJ)": 10.85}, {"member": "e⁻ + Zr(SiMe3)Cl3 → ZrCl3⁺ + SiMe3 + 2 e⁻", "ωB97M-V": 10.32, "PBE0-D3(BJ)": 10.18, "r²SCAN-D4": 10.03, "B2GP-PLYP-D3(BJ)": 10.36}, {"member": "e⁻ + Hf(SiMe3)Cl3 → HfCl3⁺ + SiMe3 + 2 e⁻", "ωB97M-V": 10.53, "PBE0-D3(BJ)": 10.4, "r²SCAN-D4": 10.3, "B2GP-PLYP-D3(BJ)": 10.55}, {"member": "e⁻ + Si(SiMe3)Cl3 → SiCl3⁺ + SiMe3 + 2 e⁻", "ωB97M-V": 11.42, "PBE0-D3(BJ)": 11.42, "r²SCAN-D4": 11.27, "B2GP-PLYP-D3(BJ)": 11.41, "CCSD(T)": 11.45}, {"member": "e⁻ + Ge(SiMe3)Cl3 → GeCl3⁺ + SiMe3 + 2 e⁻", "ωB97M-V": 11.94, "PBE0-D3(BJ)": 11.85, "r²SCAN-D4": 11.78, "B2GP-PLYP-D3(BJ)": 11.93}, {"member": "e⁻ + Sn(SiMe3)Cl3 → SnCl3⁺ + SiMe3 + 2 e⁻", "ωB97M-V": 11.86, "PBE0-D3(BJ)": 11.75, "r²SCAN-D4": 11.67, "B2GP-PLYP-D3(BJ)": 11.87}], "agreement": {"margin": 0.05, "all methods": {"on_each_member's_sign": {"agree": 6, "disagree": 0}, "on_each_pair's_order": {"agree": 15, "disagree": 0}}, "PBE0-D3(BJ) against ωB97M-V": {"on_each_member's_sign": {"agree": 6, "disagree": 0}, "on_each_pair's_order": {"agree": 15, "disagree": 0}, "mean_difference": -0.122, "mean_absolute_difference_as_percent_of_the_mean_size": 1.1, "mean_absolute_difference_in_changes_between_members_as_percent_of_their_mean_size": 11.8}, "r²SCAN-D4 against ωB97M-V": {"on_each_member's_sign": {"agree": 6, "disagree": 0}, "on_each_pair's_order": {"agree": 15, "disagree": 0}, "mean_difference": -0.255, "mean_absolute_difference_as_percent_of_the_mean_size": 2.3, "mean_absolute_difference_in_changes_between_members_as_percent_of_their_mean_size": 17.9}, "B2GP-PLYP-D3(BJ) against ωB97M-V": {"on_each_member's_sign": {"agree": 6, "disagree": 0}, "on_each_pair's_order": {"agree": 15, "disagree": 0}, "mean_difference": -0.0283, "mean_absolute_difference_as_percent_of_the_mean_size": 0.5, "mean_absolute_difference_in_changes_between_members_as_percent_of_their_mean_size": 11.3}}}, {"quantity": "the threshold at 0 K of dissociative attachment, with the electron on what remains, in eV", "methods_and_checks": ["A threshold is the least energy that an electron has to bring for the parts at rest, with no barrier or resonance calculated, and a negative one means that the step gives out energy. Single points in PySCF, in a triple-zeta basis with diffuse functions (quadruple zeta for CCSD(T)), on ωB97X-D3(BJ) structures, with a shared spin–orbit shift and, unless the value is vertical, zero-point energy. A member may never have been made. Each ion has the lowest form that any start reached. Other isomers weren't searched for, and may lie lower. Thresholds of attachment aren't checked against measurements."], "members": [{"member": "e⁻ + Ti(SiMe3)Cl3 → TiCl3⁻ + SiMe3", "ωB97M-V": -0.28, "PBE0-D3(BJ)": -0.21, "r²SCAN-D4": 0.05, "B2GP-PLYP-D3(BJ)": 0.09}, {"member": "e⁻ + Zr(SiMe3)Cl3 → ZrCl3⁻ + SiMe3", "note": "The methods disagree on the spin of ZrCl3⁻: the triplet is lower in PBE0-D3(BJ), by up to 0.02 eV. The relaxed ZrCl3⁻ is taken as the singlet in every method. In the reference determinant of B2GP-PLYP-D3(BJ), ZrCl3⁻ is a mixture of spins (⟨S²⟩ is 0.62, against 0.00 for a pure singlet), which makes B2GP-PLYP-D3(BJ) less sure.", "ωB97M-V": 1.01, "PBE0-D3(BJ)": 1.08, "r²SCAN-D4": 0.98, "B2GP-PLYP-D3(BJ)": 1.23}, {"member": "e⁻ + Hf(SiMe3)Cl3 → HfCl3⁻ + SiMe3", "ωB97M-V": 1.41, "PBE0-D3(BJ)": 1.46, "r²SCAN-D4": 1.42, "B2GP-PLYP-D3(BJ)": 1.47}, {"member": "e⁻ + Si(SiMe3)Cl3 → SiCl3⁻ + SiMe3", "ωB97M-V": 0.64, "PBE0-D3(BJ)": 0.68, "r²SCAN-D4": 0.61, "B2GP-PLYP-D3(BJ)": 0.73, "CCSD(T)": 0.7}, {"member": "e⁻ + Ge(SiMe3)Cl3 → GeCl3⁻ + SiMe3", "ωB97M-V": -0.42, "PBE0-D3(BJ)": -0.41, "r²SCAN-D4": -0.53, "B2GP-PLYP-D3(BJ)": -0.33}, {"member": "e⁻ + Sn(SiMe3)Cl3 → SnCl3⁻ + SiMe3", "ωB97M-V": -0.9, "PBE0-D3(BJ)": -0.94, "r²SCAN-D4": -1.08, "B2GP-PLYP-D3(BJ)": -0.94}], "agreement": {"margin": 0.05, "all methods": {"on_each_member's_sign": {"agree": 5, "disagree": 1}, "on_each_pair's_order": {"agree": 15, "disagree": 0}}, "PBE0-D3(BJ) against ωB97M-V": {"on_each_member's_sign": {"agree": 6, "disagree": 0}, "on_each_pair's_order": {"agree": 15, "disagree": 0}, "mean_difference": 0.0333, "mean_absolute_difference_as_percent_of_the_mean_size": 6.0, "mean_absolute_difference_in_changes_between_members_as_percent_of_their_mean_size": 4.4}, "r²SCAN-D4 against ωB97M-V": {"on_each_member's_sign": {"agree": 5, "disagree": 0, "too_close_to_tell": 1}, "on_each_pair's_order": {"agree": 15, "disagree": 0}, "mean_difference": -0.00167, "mean_absolute_difference_as_percent_of_the_mean_size": 14.8, "mean_absolute_difference_in_changes_between_members_as_percent_of_their_mean_size": 17.4}, "B2GP-PLYP-D3(BJ) against ωB97M-V": {"on_each_member's_sign": {"agree": 5, "disagree": 1}, "on_each_pair's_order": {"agree": 15, "disagree": 0}, "mean_difference": 0.132, "mean_absolute_difference_as_percent_of_the_mean_size": 18.7, "mean_absolute_difference_in_changes_between_members_as_percent_of_their_mean_size": 15.1}}}]}